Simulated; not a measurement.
{"formula": "TmCd", "space_group": "Pm-3m", "property": "sound speeds, the Debye temperature, and rough estimates of the thermal conductivity", "method": {"name": "Christoffel's equation for sound, starting from the crystal as relaxed in SCAN", "program": "VASP 6.6.1", "run_in": "SCAN", "by_quantity": ["Debye temperature, longitudinal speed of sound, transverse speed of sound: SCAN, from the elastic constants"], "in_general": "The elastic constants, from strained cells in the ground state's own method, give the speeds and the Debye temperature. Cahill's model gives the conductivity of a glass, and Slack's formula a rough one for the crystal, with no scattering calculated and the anharmonicity guessed from Poisson's ratio. In our test on 51 measured crystals, with r²SCAN's elastic constants, Slack's was typically off by a factor of 2.6, either way. The ground state's own program gives the stresses. Our own scripts fit the elastic constants to them, and apply the published formulas.", "caveats": ["Our PAW files hold the 4f electrons of Tm in the core, as those of a trivalent ion, so its 4f moments and levels are left out unless a method treats that shell by name."]}, "values": {"longitudinal_sound_speed_of_a_polycrystal_in_km/s": 3.42, "shear_sound_speed_of_a_polycrystal_in_km/s": 1.85, "Debye_mean_of_the_sound_speeds_in_km/s": 2.01, "highest_sound_speed_in_any_direction_in_km/s": 3.79, "lowest_sound_speed_in_any_direction_in_km/s": 1.31, "acoustic_impedance_of_a_polycrystal_in_MRayl": 33.1, "Debye_temperature_from_the_elastic_constants_in_K": 207, "least_lattice_thermal_conductivity_at_300_K_by_Cahill's_model_in_W/(m_K)": 0.46, "lattice_thermal_conductivity_at_300_K_by_Slack's_formula_in_W/(m_K)": null}, "structure": {"cell": {"a": 3.643}, "sites": [["Tm", "1a", 0, 0, 0], ["Cd", "1b", 0.5, 0.5, 0.5]], "relaxed_in": "SCAN", "starting_structure": "a measured one from the Crystallography Open Database"}, "notes_on_the_results": {"notes": ["Sound, from the elastic constants by VASP's SCAN: in a polycrystal 3.42 km/s lengthwise and 1.85 in shear, from a bulk modulus of 69.4 GPa, a shear modulus of 32.9 GPa and a density of 9.66 g/cm³. Its acoustic impedance is 33.1 MRayl.", "The three waves' speeds in km/s are 3.08, 2.32 and 2.32 along a. Over all directions they range from 1.31 to 3.79.", "Debye temperature: 207 K, from a mean speed of 2.01 km/s, which is over the single crystal's directions and weights the slowest waves most.", "Cahill's model gives 0.46 W/(m K) at 300 K for the conductivity that its lattice would have as a glass, which is roughly the least that it could have.", "In SCAN it is a metal, whose electrons carry and scatter heat, so Slack's estimate is left out."]}, "run_times": {"this_calculation": ["The learned potential PET-OMat, finite-difference Hessian to precondition DFT's relaxation, 2 runs (2 atoms): 1 s each on 4 vCPUs (AMD EPYC).", "VASP, SCAN relaxation in a fixed cell for the elastic constants, 2 runs (2 atoms, 22×22×22 k-mesh, 1 step): 4.3 to 4.4 min each on 16 vCPUs (AMD EPYC).", "Together these used 2.3 vCPU-hours."]}}